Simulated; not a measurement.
{"formula": "LuPO4", "space_group": "I4_1/amd", "property": "elastic stiffness", "method": {"name": "r²SCAN, from the stresses under strains of about 1% with the atoms relaxed, at 0 K", "program": "dft", "known_error": "In our tests of r²SCAN on semiconductors and insulators without moments, the bulk modulus was typically 6% from the measured one (167 crystals), and the shear modulus 4%, mostly too high (57)."}, "notes": ["The constants are the independent ones, in Voigt's notation, with x along a and y in the plane of a and b.", "The first three moduli are a polycrystal's, as Hill's means of Reuss's and Voigt's bounds, and they give the sound speeds and the Debye temperature. The hydrostatic bulk modulus is a single crystal's, in the limit of zero pressure. The minimum conductivity is Cahill's estimate of what vibrations alone would carry in the same solid fully disordered, at high temperature, and isn't the crystal's.", "An elastically stable crystal can still have unstable vibrations.", "The remaining notes are on the crystal's structure and ground state.", "The gap in r²SCAN is typically 20 to 30% too narrow, by our tests."], "caution": "Some of these results are doubtful; see the notes after them.", "structure": {"origin_choice": 2, "cell": {"a": 6.796, "c": 5.955}, "sites": [["Lu", "4a", 0, 0.75, 0.125], ["P", "4b", 0, 0.25, 0.375], ["O", "16h", 0, 0.0733, 0.213]], "relaxed_in": "r²SCAN", "starting_structure": "a measured one from the Crystallography Open Database"}, "values": {"bulk_modulus_GPa": 162, "shear_modulus_GPa": 75.7, "young_modulus_GPa": 197, "poisson_ratio": 0.3, "elastically_stable": true, "elastic_constants_GPa": {"C11": 304, "C12": 33.3, "C13": 108, "C33": 397, "C44": 86.6, "C66": 24.0}, "density_g_per_cm3": 6.52, "hydrostatic_bulk_modulus_GPa": 158, "bulk_modulus_bounds_GPa": [158, 167], "shear_modulus_bounds_GPa": [61.5, 89.8], "universal_anisotropy_index": 2.4, "bulk_over_shear_modulus": 2.15, "young_moduli_along_x_y_z_GPa": [275, 275, 328], "linear_compressibilities_along_x_y_z_per_TPa": [2.61, 2.61, 1.1], "longitudinal_sound_speed_km_per_s": 6.36, "transverse_sound_speed_km_per_s": 3.41, "mean_sound_speed_km_per_s": 3.8, "debye_temperature_K": 502, "minimum_lattice_thermal_conductivity_W_per_m_K": 1.4}, "measured": ["The measured bulk modulus is 169.3 GPa, a Hill average, from the elastic constants (assessed by Gomis et al., arXiv:1705.10721, 2017).", "The measured isotropic shear modulus is 73.3 GPa, a Hill average, from the elastic constants (assessed by Gomis et al., arXiv:1705.10721, 2017).", "The measured isotropic Young's modulus is 192.1 GPa, a Hill average, from the elastic constants (assessed by Gomis et al., arXiv:1705.10721, 2017).", "The measured isotropic Poisson's ratio is 0.31, as a Hill average, from the elastic constants (assessed by Gomis et al., arXiv:1705.10721, 2017).", "The measured longitudinal speed of sound is 6.4 km/s, as a Hill average, from the elastic constants (assessed by Gomis et al., arXiv:1705.10721, 2017).", "The measured transverse speed of sound is 3.35 km/s, as a Hill average, from the elastic constants (assessed by Gomis et al., arXiv:1705.10721, 2017).", "The measured Debye temperature is 495 K, as a Hill average, from the elastic constants (assessed by Gomis et al., arXiv:1705.10721, 2017).", "The measured elastic constants are C₁₁ = 320 GPa, C₁₂ = 36 GPa, C₁₃ = 115 GPa, C₃₃ = 382 GPa, C₄₄ = 84.6 GPa and C₆₆ = 21.7 GPa (quoted by Gomis et al., arXiv:1705.10721, 2017).", "Crystals usually soften as they warm, so a modulus that is measured at room temperature tends to lie below the true one at 0 K.", "Measured: C11 320 GPa (Brillouin scattering).", "Measured: C12 36 GPa (Brillouin scattering).", "Measured: C13 115 GPa (Brillouin scattering).", "Measured: C33 382 GPa (Brillouin scattering).", "Measured: C44 84.6 GPa (Brillouin scattering).", "Measured: C66 21.7 GPa (Brillouin scattering).", "Measured: Debye temperature 495.1 K (single crystal, from elastic constants).", "Measured: Poisson's ratio 0.31 (Hill average of elastic constants measured by Brillouin scattering).", "Measured: Young's modulus 192.1 GPa (Hill average of elastic constants measured by Brillouin scattering).", "Measured: bulk modulus 169.3 GPa (Hill average of elastic constants measured by Brillouin scattering).", "Measured: density 6.53 g/cm³.", "Measured: density 6.5 g/cm³ (single crystal, Ce-activated).", "Measured: longitudinal speed of sound 6.396 km/s (single crystal, Hill average of earlier measured single-crystal elastic constants).", "Measured: mean speed of sound 3.748 km/s (single crystal, Hill average of earlier measured single-crystal elastic constants).", "Measured: shear modulus 73.3 GPa (Hill average of elastic constants measured by Brillouin scattering).", "Measured: transverse speed of sound 3.351 km/s (single crystal, Hill average of earlier measured single-crystal elastic constants)."], "ground_state": {"method": "r²SCAN", "program": "dft", "energy_above_hull_meV_per_atom": 0, "magnetic_order": "none"}, "notes_on_the_results": {"notes": ["The crystal is so anisotropic that its polycrystal's shear modulus, and what follows from that, is only a rough guide."]}, "run_times": {"this_property": ["r²SCAN relaxation in a fixed cell for the elastic constants, 2 runs (12 atoms, 5×5×5 k-mesh, 5 steps): 12 to 16 s each on 16 vCPUs (AMD EPYC).", "r²SCAN relaxation in a fixed cell for the elastic constants, 2 runs (12 atoms, 5×5×5 k-mesh, 4 steps): 21 to 22 s each on 4 vCPUs (AMD EPYC).", "Together these used 10 vCPU-minutes."]}}